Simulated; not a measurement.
{"material": "amorphous SiO₂/largely crystalline HfO₂ with an oxide layer of 50% Tm and 50% Y", "family": "dipole layers between amorphous silica and largely crystalline hafnia", "design": {"dopant": "Y", "codopant": "Tm", "share": 50}, "added_cations_1e14_per_cm2": {"Tm": 3.63, "Y": 3.63}, "method": "Learned potentials made this structure. NEP89 quenched the two films, and PET-MAD relaxed them, and then, with every mass set to 25 u, melted the middle of the stack at 5000 K, held it at 3200 K for 4.5 ps, cooled it to 1400 K in 9 ps and then to 100 K, and relaxed it. r²SCAN in our DFT code at 500 eV (PAW, Γ point, dipole correction) then relaxed it for up to 12 steps, towards 0.12 eV/Å. Atoms tagged 0 stayed where the potentials put them, and those tagged 2 moved as one body. The undoped stacks' and crystalline oxides' values were calculated beforehand in our DFT code, with the same PAW files. A threshold shift is the vacuum step of a blank, which is the same stack with a layer of HfO₂, less this stack's. The learned potential is poor for open 4f shells, so it melted Lu in place of Tm, and only the DFT relaxation tells the two apart. There Tm is trivalent, with its 4f electrons held in the core, so their levels are left out of the gap.", "check_against_measurements": "This method missed its check: for six elements, differences between mean shifts were 0.32 V off, where 0.25 was allowed and predicting no change gives 0.44. That supports a large change's direction, and not its size. The other quantities are unchecked. No measured shift was compared for Tm. Measured with Y alone, in other stacks: −0.14 V for 0.1 nm of its oxide, and −0.22 V for 0.7 nm (Zheng et al., IEEE Transactions on Electron Devices, 2022).", "limits": "There is no silicon channel, gate metal or fixed charge, and the layer was put at the interface by hand. The potentials have no explicit long-range electrostatics. PET-MAD's energies favour large dipoles more than r²SCAN's do, so it probably exaggerates differences between layers. The slab's free faces can set its gap. The melt's height is fixed by an assumed volume for each oxide, which the added thickness mostly repeats.", "note": "This is one small glass. Its step scatters from glass to glass by 0.6 to 1.2 V, depending on the layer, so only the mean of many is a prediction. A state's shares are as our DFT code divides it among the atoms, and another division would give other shares.", "caution": "Some of these results are doubtful; see the notes after them.", "zero_of_the_shifts": "The blank only adds HfO₂ to HfO₂, which should shift nothing, yet its vacuum step lies 0.26 ± 0.05 V from that of the stack with no layer, for an unknown cause. So the zero of these shifts is unsure by about that much, and those from the blank were mostly more negative than the measured ones.", "threshold_shift_of_all_cells_V": {"mean": -0.305, "standard_error": 0.077, "cells": 127, "mean_from_the_stack_with_no_layer": -0.043}, "r2SCAN": {"vacuum_step_hafnia_less_silica_eV": -2.029, "slab_gap_eV": 4.225, "highest_filled_state_shares": {"Si": 0.02, "O": 0.96, "Hf": 0.0, "Y": 0.0, "Tm": 0.02}, "lowest_empty_state_shares": {"Si": 0.0, "O": 0.39, "Hf": 0.61, "Y": 0.0, "Tm": 0.0}, "threshold_shift_V": 0.097, "largest_force_left_eV_per_angstrom": 0.106, "dopants": {"Tm": {"effective_coordination_number": 4.81, "oxygen_bond_angstrom": 2.197, "share_of_its_oxygens_on_Si": 0.74, "share_of_its_oxygens_on_Hf": 0.47}, "Y": {"effective_coordination_number": 6.11, "oxygen_bond_angstrom": 2.326, "share_of_its_oxygens_on_Si": 0.43, "share_of_its_oxygens_on_Hf": 0.67}}, "Si_O_Si_bridges": 39, "oxygens_on_one_Si": 18, "O_O_bonds": 0}, "structure_from_the_learned_potentials": {"cell_angstrom": [10.5, 10.5, 29.0], "elements": "Si O O O O Si Si O O O Si O Si O O Si Si O Si Si O O O O O O O Si O O Si O O O O O O O Si O Si Si O O Si O Si O O O O Si O O O O Si O O O Si O O Si O O Si O O Si Si Si O Hf Hf O O O O O O O O Hf O Hf O O O O O Hf O Hf O Hf O O O O O Hf Hf O O Hf Hf O O O O O Hf Hf O O O O Hf Hf O O O O Hf Hf O O O O Hf Hf O O Hf Hf O Hf Hf O O O Hf O Y O O Tm Tm O O O Y O O O Tm Y O Tm Y O O O", "tags": "00000101101101110010101010110010110000110110010101101101111000011010010022122212111111222121212112212111221211122211112212211211122222211221221111111111111111111111", "positions_angstrom": [[2.89, 8.423, 5.714], [7.888, 6.806, 6.062], [8.286, 2.009, 7.04], [9.665, 8.575, 5.566], [4.387, 8.602, 5.138], [8.46, 5.84, 14.781], [6.776, 9.222, 8.595], [4.049, 3.064, 9.807], [0.376, 4.799, 12.548], [8.072, 8.752, 7.731], [8.696, 9.328, 10.696], [0.177, 5.931, 10.137], [1.938, 3.24, 6.781], [7.532, 10.104, 9.742], [3.653, 6.191, 17.763], [9.08, 6.122, 9.838], [1.843, 8.073, 8.255], [3.144, 2.26, 6.301], [5.492, 7.196, 10.662], [1.388, 6.0, 6.256], [6.28, 2.363, 10.559], [4.971, 0.527, 5.548], [8.202, 9.331, 12.213], [1.742, 9.541, 5.356], [5.245, 5.655, 10.326], [8.966, 5.626, 8.25], [8.877, 7.738, 10.168], [3.773, 6.509, 16.108], [0.643, 9.047, 7.714], [0.4, 2.81, 6.476], [0.06, 1.254, 10.152], [2.182, 4.626, 6.018], [2.62, 9.557, 12.211], [3.804, 5.244, 15.101], [7.006, 9.18, 5.303], [5.868, 2.868, 5.993], [1.496, 6.551, 7.787], [10.315, 5.756, 5.958], [2.615, 8.2, 11.293], [6.17, 7.981, 9.443], [8.16, 8.385, 6.137], [5.815, 2.046, 12.114], [8.248, 4.946, 16.141], [10.125, 0.452, 6.086], [8.85, 5.644, 6.627], [1.656, 1.761, 10.315], [0.329, 9.528, 6.176], [1.912, 8.299, 9.842], [4.987, 1.571, 8.052], [9.767, 2.32, 11.086], [6.29, 7.109, 12.11], [9.874, 1.693, 7.058], [10.087, 10.233, 10.557], [5.009, 0.615, 12.106], [2.157, 7.042, 5.278], [4.151, 8.007, 11.008], [3.912, 10.26, 13.005], [2.213, 4.4, 10.818], [7.291, 2.222, 12.873], [5.635, 9.435, 7.468], [4.702, 1.822, 6.46], [6.578, 3.609, 8.354], [3.113, 8.473, 7.331], [1.147, 5.489, 11.298], [8.754, 5.867, 19.563], [1.97, 3.516, 8.366], [2.45, 3.123, 9.845], [10.328, 1.296, 8.542], [8.047, 4.34, 6.162], [5.481, 2.677, 9.17], [7.188, 3.207, 6.884], [5.518, 9.542, 5.855], [3.455, 2.094, 22.034], [10.454, 0.624, 23.427], [8.468, 2.2, 18.588], [6.95, 2.094, 22.038], [5.199, 4.582, 23.804], [5.205, 7.023, 23.855], [3.871, 1.218, 19.126], [5.206, 9.831, 23.8], [8.98, 0.476, 19.431], [10.266, 8.48, 18.036], [6.888, 8.746, 18.074], [1.993, 2.152, 18.414], [3.487, 3.627, 18.097], [10.475, 4.731, 19.582], [10.451, 4.622, 21.847], [10.449, 7.345, 22.042], [10.46, 9.873, 21.843], [8.66, 8.61, 20.26], [1.707, 9.828, 23.798], [3.264, 9.931, 19.722], [3.452, 4.623, 21.848], [10.409, 9.576, 19.691], [10.452, 2.097, 22.041], [5.223, 7.556, 18.399], [1.715, 8.588, 20.16], [3.453, 7.343, 22.044], [8.7, 4.582, 23.802], [6.625, 6.173, 18.066], [6.957, 7.341, 22.036], [9.155, 3.568, 12.488], [7.135, 9.848, 19.698], [5.057, 6.173, 19.985], [1.707, 1.77, 23.85], [3.455, 0.624, 23.425], [3.441, 4.901, 19.727], [8.698, 7.026, 23.862], [6.682, 10.362, 15.081], [6.964, 3.583, 18.296], [8.786, 3.4, 20.194], [3.459, 9.868, 21.843], [6.953, 5.875, 23.431], [8.701, 3.212, 22.329], [5.18, 3.563, 20.151], [3.491, 0.748, 14.228], [0.022, 5.591, 17.625], [2.55, 1.53, 16.665], [6.952, 0.626, 23.43], [8.702, 8.462, 22.326], [5.381, 2.135, 16.236], [1.7, 4.578, 23.803], [8.706, 9.834, 23.795], [5.201, 8.963, 20.104], [10.049, 3.873, 16.144], [1.702, 8.459, 22.326], [6.639, 1.085, 18.784], [1.408, 0.452, 19.301], [1.43, 3.889, 15.362], [5.2, 1.775, 23.857], [5.202, 3.214, 22.329], [5.206, 8.46, 22.328], [1.696, 7.02, 23.856], [6.953, 9.871, 21.846], [10.448, 5.874, 23.432], [5.232, 2.496, 18.278], [1.785, 3.415, 20.17], [1.703, 3.212, 22.327], [3.45, 5.873, 23.434], [0.052, 3.07, 18.164], [8.7, 1.774, 23.856], [6.954, 4.619, 21.848], [6.889, 5.02, 19.722], [4.94, 7.646, 16.187], [1.573, 7.28, 17.972], [3.556, 8.95, 18.019], [8.308, 5.071, 10.857], [7.336, 1.854, 15.081], [6.897, 8.636, 13.645], [4.698, 9.069, 13.786], [9.445, 2.981, 14.327], [10.102, 5.846, 14.871], [3.431, 2.833, 15.2], [8.764, 2.178, 16.63], [7.893, 5.067, 13.473], [1.676, 5.91, 19.696], [1.595, 5.722, 14.323], [8.556, 6.985, 17.552], [7.9, 7.321, 15.058], [6.305, 4.939, 11.929], [4.663, 10.006, 15.832], [2.28, 7.162, 15.798], [1.919, 6.828, 12.02], [4.989, 3.278, 12.776]]}, "structure_after_r2SCAN": {"cell_angstrom": [10.5, 10.5, 29.0], "elements": "Si O O O O Si Si O O O Si O Si O O Si Si O Si Si O O O O O O O Si O O Si O O O O O O O Si O Si Si O O Si O Si O O O O Si O O O O Si O O O Si O O Si O O Si O O Si Si Si O Hf Hf O O O O O O O O Hf O Hf O O O O O Hf O Hf O Hf O O O O O Hf Hf O O Hf Hf O O O O O Hf Hf O O O O Hf Hf O O O O Hf Hf O O O O Hf Hf O O Hf Hf O Hf Hf O O O Hf O Y O O Tm Tm O O O Y O O O Tm Y O Tm Y O O O", "tags": "00000101101101110010101010110010110000110110010101101101111000011010010022122212111111222121212112212111221211122211112212211211122222211221221111111111111111111111", "positions_angstrom": [[2.89, 8.423, 5.714], [7.888, 6.806, 6.062], [8.286, 2.009, 7.04], [9.665, 8.575, 5.566], [4.387, 8.602, 5.138], [8.756, 5.731, 14.687], [6.776, 9.222, 8.595], [4.075, 3.013, 9.825], [0.448, 4.779, 12.423], [8.072, 8.752, 7.731], [8.709, 9.303, 10.702], [0.228, 5.949, 10.052], [1.938, 3.24, 6.781], [7.539, 10.085, 9.757], [4.101, 6.068, 17.405], [9.12, 6.128, 9.811], [1.843, 8.073, 8.255], [3.144, 2.26, 6.301], [5.571, 7.101, 10.619], [1.388, 6.0, 6.256], [6.341, 2.391, 10.519], [4.971, 0.527, 5.548], [8.225, 9.266, 12.222], [1.742, 9.541, 5.356], [5.378, 5.55, 10.284], [8.966, 5.626, 8.25], [8.906, 7.723, 10.163], [4.187, 6.433, 15.758], [0.643, 9.047, 7.714], [0.4, 2.81, 6.476], [0.11, 1.193, 10.12], [2.182, 4.626, 6.018], [2.73, 9.538, 12.085], [4.184, 5.188, 14.728], [7.006, 9.18, 5.303], [5.868, 2.868, 5.993], [1.496, 6.551, 7.787], [10.315, 5.756, 5.958], [2.683, 8.16, 11.226], [6.214, 7.941, 9.421], [8.16, 8.385, 6.137], [5.929, 1.94, 12.035], [8.644, 4.78, 16.014], [10.125, 0.452, 6.086], [8.85, 5.644, 6.627], [1.705, 1.703, 10.289], [0.329, 9.528, 6.176], [1.923, 8.311, 9.827], [4.987, 1.571, 8.052], [9.82, 2.295, 10.986], [6.339, 7.017, 12.081], [9.874, 1.693, 7.058], [10.113, 10.196, 10.562], [5.182, 0.493, 11.909], [2.157, 7.042, 5.278], [4.19, 7.852, 10.929], [4.06, 10.196, 12.825], [2.28, 4.385, 10.764], [7.4, 2.196, 12.762], [5.635, 9.435, 7.468], [4.702, 1.822, 6.46], [6.578, 3.609, 8.354], [3.113, 8.473, 7.331], [1.204, 5.481, 11.187], [9.2, 5.69, 19.295], [1.97, 3.516, 8.366], [2.478, 3.076, 9.819], [10.328, 1.296, 8.542], [8.047, 4.34, 6.162], [5.496, 2.678, 9.157], [7.188, 3.207, 6.884], [5.518, 9.542, 5.855], [3.902, 1.931, 21.702], [10.901, 0.461, 23.095], [8.877, 2.034, 18.304], [7.397, 1.93, 21.706], [5.646, 4.418, 23.472], [5.652, 6.859, 23.522], [4.304, 1.087, 18.861], [5.653, 9.668, 23.468], [9.403, 0.32, 19.142], [10.749, 8.379, 17.715], [7.367, 8.595, 17.767], [2.428, 2.001, 18.087], [3.908, 3.493, 17.77], [10.933, 4.569, 19.27], [10.898, 4.459, 21.514], [10.896, 7.182, 21.709], [10.907, 9.71, 21.51], [9.114, 8.441, 19.922], [2.154, 9.665, 23.466], [3.707, 9.789, 19.4], [3.899, 4.459, 21.516], [10.856, 9.447, 19.368], [10.899, 1.933, 21.708], [5.691, 7.419, 18.037], [2.162, 8.438, 19.831], [3.9, 7.18, 21.712], [9.147, 4.418, 23.47], [7.087, 6.043, 17.774], [7.404, 7.178, 21.703], [9.277, 3.565, 12.344], [7.582, 9.692, 19.368], [5.48, 6.038, 19.646], [2.154, 1.606, 23.518], [3.902, 0.46, 23.093], [3.886, 4.757, 19.407], [9.146, 6.863, 23.529], [6.815, 10.249, 14.96], [7.388, 3.429, 18.014], [9.258, 3.223, 19.886], [3.906, 9.705, 21.511], [7.4, 5.712, 23.099], [9.148, 3.048, 21.997], [5.609, 3.416, 19.84], [3.666, 0.744, 13.984], [0.49, 5.466, 17.375], [3.125, 1.288, 16.416], [7.399, 0.463, 23.097], [9.149, 8.298, 21.994], [5.764, 2.101, 15.95], [2.147, 4.415, 23.47], [9.154, 9.671, 23.462], [5.638, 8.803, 19.763], [10.412, 3.711, 15.881], [2.149, 8.296, 21.994], [7.061, 0.926, 18.457], [1.855, 0.302, 18.965], [1.79, 3.764, 15.081], [5.647, 1.611, 23.524], [5.649, 3.05, 21.997], [5.653, 8.296, 21.995], [2.143, 6.857, 23.524], [7.4, 9.708, 21.514], [10.895, 5.711, 23.1], [5.653, 2.355, 17.985], [2.23, 3.245, 19.846], [2.15, 3.048, 21.994], [3.897, 5.71, 23.102], [0.492, 2.914, 17.848], [9.148, 1.611, 23.524], [7.401, 4.456, 21.515], [7.322, 4.883, 19.404], [5.389, 7.531, 15.826], [2.025, 7.142, 17.695], [3.986, 8.849, 17.672], [8.392, 5.054, 10.833], [7.66, 1.655, 14.888], [6.972, 8.457, 13.696], [4.788, 9.015, 13.653], [9.699, 2.897, 14.116], [10.402, 5.767, 14.713], [3.839, 2.808, 14.873], [9.191, 1.967, 16.37], [8.044, 5.008, 13.427], [2.14, 5.756, 19.414], [1.88, 5.649, 14.096], [9.044, 6.89, 17.342], [8.233, 7.21, 15.016], [6.385, 4.842, 11.938], [4.722, 10.063, 15.665], [2.686, 7.093, 15.517], [1.984, 6.791, 11.941], [5.042, 3.088, 12.784]]}, "notes_on_the_results": {"known_limit": "Where our DFT code holds a lanthanide's 4f shell in the core, it uses pslibrary's PAW files with an added f projector. That projector was set by agreement with VASP, so a repeat in VASP isn't wholly independent. "}, "run_times": ["melt and quench of 2 cells with the learned potential PET-MAD, 64 runs (164 atoms): 2,358 to 5,002 s each on 4 vCPUs (AMD EPYC, Intel Xeon).", "r²SCAN relaxation in our DFT code, 128 runs (164 atoms): 153 to 1,364 s each on 16 vCPUs (AMD EPYC, Intel Xeon).", "HSE06 single point in our DFT code, 4 runs (164 atoms): 832 to 1,126 s each on 16 vCPUs (AMD EPYC, Intel Xeon)."]}